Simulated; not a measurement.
{"formula": "LiSrLa3MnO8", "space_group": "Amm2", "property": "orbital make-up of the electronic states", "method": {"name": "r²SCAN+U (U = 1.7 eV on Mn), with Löwdin's projections of the states", "program": "our DFT code", "known_error": "In our tests on eleven compounds of Cr to Ni, VASP's U, which acts on other orbitals than our DFT code's, gave the d states 1 to 9 points more of the valence edge, in one made the lowest empty state another band's, and moved the d states' centre up by up to 0.4 eV and the anion's p down by up to 0.6 in the five where those were compared, while another choice of orbitals often changes a share by 10 to 60% of itself."}, "notes": ["Our DFT code projects the states on free atoms' orbitals, made orthogonal by Löwdin's method, and our own script averages over energy, so counts and shares are approximate.", "A shell's centre is the mean energy of the middle 80% of its filled states, over all its element's atoms, and its marks are the means around their 10% and 90% points. Its count includes its share of the bonds, so a formally empty shell has one too.", "What a shell has below the lowest energy that is counted, as in the 2s bands of N, O and F, is left out, so its count can be short.", "Energies are from the valence-band top, and states are counted down to −12 eV. A shell may have gaps between its marks, so its centre is a mean and needn't be a level. Weight in a distant band can pull a mark far out, and the centre too.", "The U lowers the filled states of the shell that it acts on and raises the empty ones, so these figures depend on its size.", "The shares of the highest filled and the lowest empty state are means over any states that are degenerate with them. Those within 0.3 eV can differ, since a flatter band nearby can outweigh that state.", "The rest of the states lies in shells that aren't named, such as most elements' outer s, or in no orbital, as between the atoms. Most metals' empty p shells aren't projected on, so their neighbours' counts and shares take in part of that weight.", "The empty d shell of Sr is projected on for the shares, and not for the counts.", "The d shells of Sr and La are wide enough to take in part of the neighbours' states, so their weight in the filled states can be too high.", "The f shell of La is empty in the free atom, so its count is mixed in from other states, and its weight in the filled states depends much on the projection.", "The remaining notes are on the crystal's structure and ground state.", "In our tests on oxides, the gap in r²SCAN with a U missed measured ones by 0.5 eV on average, and was about as often too wide as too narrow.", "r²SCAN+U can choose the wrong magnetic order, or give one to a crystal that really has none."], "values": {"filled_shells": {"La 5d": {"electrons_per_atom": 1.2, "centre_eV": -2.3, "lower_mark_eV": -4.0, "upper_mark_eV": -1.0}, "La 4f": {"electrons_per_atom": 0.2, "centre_eV": -1.47, "lower_mark_eV": -3.4, "upper_mark_eV": -0.5}, "Mn 3d": {"electrons_per_atom": 4.8, "centre_eV": -3.73, "lower_mark_eV": -5.1, "upper_mark_eV": -0.9}, "O 2p": {"electrons_per_atom": 4.9, "centre_eV": -1.91, "lower_mark_eV": -3.9, "upper_mark_eV": -0.5}}, "shares_within_0.3_eV_of_the_valence_band_top_percent": {"O 2p": 86, "Mn 3d": 4, "La 5d": 3, "La 4f": 2, "the rest": 5}, "shares_within_0.3_eV_of_the_conduction_band_bottom_percent": {"Mn 3d": 50, "O 2p": 38, "La 5d": 3, "La 4f": 2, "Sr 4d": 1, "the rest": 7}, "shares_of_the_highest_filled_state_percent": {"O 2p": 88, "Mn 3d": 4, "La 5d": 2, "La 4f": 1, "the rest": 5}, "shares_of_the_lowest_empty_state_percent": {"Mn 3d": 51, "O 2p": 35, "La 5d": 4, "Sr 4d": 2, "La 4f": 2, "the rest": 7}}, "structure": {"cell": {"a": 5.389, "b": 5.373, "c": 12.629}, "sites": [["Li", "2a", 0, 0, 0], ["Sr", "2b", 0.5, 0, 0.1306], ["La", "2a", 0, 0, 0.3502], ["La", "2a", 0, 0, 0.6263], ["La", "2b", 0.5, 0, 0.8563], ["Mn", "2b", 0.5, 0, 0.4903], ["O", "2a", 0, 0, 0.1697], ["O", "2a", 0, 0, 0.8071], ["O", "2b", 0.5, 0, 0.3326], ["O", "2b", 0.5, 0, 0.6507], ["O", "8f", 0.257, 0.2443, 0.4868]], "relaxed_in": "r²SCAN+U (U = 1.7 eV on Mn)", "starting_structure": "a calculated one from the Materials Project"}, "ground_state": {"method": "r²SCAN+U", "program": "our DFT code", "energy_above_hull_meV_per_atom": 5, "magnetic_order": "antiferromagnetic"}, "notes_on_the_results": {"notes": ["The remaining notes are on the crystal's structure and ground state.", "The crystal lies 5 meV per atom above another structure of this formula, one from the Materials Project in space group Cmcm."]}, "run_times": {"this_property": ["Our DFT code, r²SCAN+U single point with density of states, 2 runs (28 atoms, 4×4×4 k-mesh, 576-point k-mesh for the density of states, spin-polarised): 14 to 15 min each on 16 vCPUs (Intel Xeon).", "Of these, the runs added for the analysis of the shells (methods run: r²SCAN+U) used 4.1 vCPU-hours.", "Of these, the runs added for the analysis of the band edges (methods run: r²SCAN+U) used 3.6 vCPU-hours.", "A calculation may also rest on runs that weren't added for it."]}}